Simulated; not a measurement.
{"formula": "PrCdGa", "space_group": "P-62m", "property": "relaxed structure and formation energy", "method": {"name": "r²SCAN", "program": "our DFT code", "known_error": "On compounds of trivalent lanthanides with 4f in the core in our tests, it missed measured volumes by 1.5% and five formation enthalpies by 0.1 eV per atom on average. Its competing phases and elements may have used one too. Put on one zero, their energies agreed within 0.13 meV per atom in nine of ten, but about one magnetic run in fifty ended in another state."}, "notes": ["A learned potential took the relaxation's first steps, and DFT finished it. No distortion of lower symmetry was looked for, except any that an order of spins or orbitals brings, so the crystal may be unstable against one.", "The hull is built from a list of measured and predicted phases of these elements, in the same method. Most of those were relaxed by a learned potential and then loosely by DFT, which in a few left the potential's cell as it was.", "The states at the Fermi level are averaged over about 0.1 eV.", "A label such as Ga1 counts that element's sites, in the structure's order.", "The formation energy is relative to double hcp Pr, hcp Cd and α-Ga.", "Pr is calculated as trivalent, with its 4f electrons held in the core, so their moment and levels are left out. Its PAW file is pslibrary's, regenerated with an added f projector that was set by agreement with VASP.", "Holding 4f in the core leaves false steps in formation energy from one lanthanide to the next. The energy above the hull mostly cancels these steps. A frozen 4f shell overstates the lanthanides' contraction. In our r²SCAN tests against measured cells, insulators' volumes were typically 2% too large with Pr or Nd and 1 to 2% too small with Dy to Tm, against 0.5% too large with Y, La or Lu."], "structure": {"cell": {"a": 7.445, "c": 4.517}, "sites": [["Pr", "3f", 0.4201, 0, 0], ["Cd", "3g", 0.7533, 0, 0.5], ["Ga", "1a", 0, 0, 0], ["Ga", "2d", "1/3", "2/3", 0.5]], "relaxed_in": "r²SCAN", "before_relaxation": {"source": "a calculated one from the Materials Project", "space_group": "P-62m", "cell": {"a": 7.451, "c": 4.513}, "sites": [["Pr", "3f", 0.4201, 0, 0], ["Cd", "3g", 0.7533, 0, 0.5], ["Ga", "1a", 0, 0, 0], ["Ga", "2d", "1/3", "2/3", 0.5]]}}, "values": {"formation_energy_eV_per_atom": -0.597, "energy_above_hull_meV_per_atom": 9, "band_gap_eV": 0.0, "states_at_fermi_level_per_eV_per_atom": 0.13, "unenhanced_sommerfeld_coefficient_mJ_per_K2_per_mol_of_atoms": 0.31, "density_g_per_cm3": 7.42, "volume_Å3_per_atom": 24.09, "magnetic_order_without_4f_moments": "none", "dimensions_of_bonding": 3, "is_polar": false, "nearest_neighbours_Å": {"Cd–Ga": 2.86, "Pr–Ga": 3.13}, "neighbours": {"Pr": "5 Ga (1 at 3.13 and 4 at 3.17 Å), 6 Cd (2 at 3.35 and 4 at 3.54 Å) and 4 Pr at 3.86 Å", "Cd": "4 Ga (2 at 2.86 and 2 at 2.91 Å), 2 Cd at 3.18 Å and 6 Pr (2 at 3.35 and 4 at 3.54 Å)", "Ga1": "6 Cd at 2.91 Å and 3 Pr at 3.13 Å", "Ga2": "3 Cd at 2.86 Å and 6 Pr at 3.17 Å"}, "lowest_mixture_of_other_formulas": [{"formula": "PrCd2", "space_group": "P6/mmm", "share_of_atoms": 0.5, "formation_energy_eV_per_atom": -0.4, "structure_is_from": "the Materials Project"}, {"formula": "PrGa2", "space_group": "P6/mmm", "share_of_atoms": 0.5, "formation_energy_eV_per_atom": -0.812, "structure_is_from": "the Materials Project"}], "energy_above_that_mixture_meV_per_atom": 9}, "notes_on_the_results": {"notes": ["Another structure of this formula, one built by analogy with a form of PrZnGa, in space group P6_3/mmc, lies 40 meV per atom above the crystal.", "The relaxed crystal is itself among the listed phases, one from the Materials Project, and the Materials Project or the COD lists a sample in its space group.", "No lower state came from starting with parallel spins.", "It has no gap, as the valence and conduction bands overlap, by at least 0.44 eV."]}, "run_times": {"relaxation_and_ground_state": ["The learned potential PET-OMat, first guess at the structure, which DFT may not use (9 atoms): 13 s on 4 vCPUs (Intel Xeon).", "Our DFT code, r²SCAN single point, 5 runs (9 atoms): from 12 s (200 k-points, spin-polarised, light settings) to 21 s (45 k-points, spin-polarised) on 4 vCPUs, summing to 79 s.", "Our DFT code, r²SCAN relaxation (9 atoms, 200 k-points, 4 steps): 16 s on 4 vCPUs (AMD EPYC 9R45).", "Our DFT code, r²SCAN single point with band energies, 4 runs (9 atoms, 243 k-points): from 11 s (bands at 8 k-points) to 1.7 min (bands at 308 k-points) on 4 vCPUs, summing to 3.0 min.", "Together these used 19 vCPU-minutes."]}}